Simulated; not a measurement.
{"fragment": "cyclo[C(CHCH2)CHCH(O)CHCHCH]", "formula": "C8H8O", "face": "Mo(111)", "about": "Part of a network of reactions for the thermal atomic layer deposition of Mo on itself. The slab was cut from the crystal at rev-vdW-DF2's lattice (a = 3.149 Å), and is 9.7 Å thick, with its lowest 50% of atoms held. In rev-vdW-DF2 its surface energy is 8% above that of the lowest face that was tried, (110). In rev-vdW-DF2's tests of this slab with Cl, CO and an adatom, a finer k-mesh than the energies' moved an energy of adsorption by up to 0.03 eV (1.5%), a wider cell (where the site was the same) by 0.010 eV (0.6%), and more held layers by 0.06 eV (3.7%), where the percentages are of those energies' mean size.", "method": "Plane-wave PAW DFT. rev-vdW-DF2 made the structures and vibrations, from starts that learned potentials proposed, and r²SCAN+rVV10, optB88-vdW and RPBE are single points on those structures. optB88-vdW is close kin to rev-vdW-DF2, so their agreement shows little, and RPBE has no dispersion, so it binds large fragments too weakly. A star marks what is adsorbed. Each fragment is alone in its cell on a clean face, where a film that grows is crowded and rough. Energies are electronic, with no zero-point energy unless they say so. The slab is Mo84, with its lowest 42 atoms held, in a cell of 1.20 nm² by 25 Å, with a dipole correction. Its k-mesh is 2×2 shifted for structures and 3×3 shifted for energies, which are extrapolated from a Gaussian smearing of 0.2 eV. Each energy had a search for lower electronic states. rev-vdW-DF2's also tested for a magnet, and the other methods have spin only where it found one. Free molecules and solids were relaxed in rev-vdW-DF2 too, in cells and meshes of their own, and each method has one cutoff for them and the slab. Atoms count as bonded within 1.22 times the sum of their covalent radii plus 0.1 Å, and hollows of different stacking aren't told apart. Wavenumbers are with the slab held still, so by the reduced mass the stretch of a bond to one of its atoms is too low, by up to about half where that atom is much the lighter.", "search": "The learned potential PET-MAD relaxed 112 starts, which were made by docking it at random sites. It then tried 96 changes to the lowest. Another learned potential relaxed 144 more starts. DFT relaxed 5 of the proposed structures.", "known_errors": ["Against 9 binding energies of H, O and small molecules on Ru, Rh and Ir, derived from measurements, the mean absolute error was 0.33 eV (29% of the mean size) in rev-vdW-DF2, 0.49 (43%) in r²SCAN+rVV10, 0.33 (29%) in optB88-vdW and 0.29 (25%) in RPBE. In rev-vdW-DF2, all of them were too strong. RPBE's error is mostly that of NH₃ and two alkanes, which it binds too weakly or not at all. In rev-vdW-DF2, 7 differences between them of over 0.2 eV (0.61 on average) were 25% off, and 100% had the right sign. So rev-vdW-DF2 missed our pass mark (0.2 eV and 25%, with differences under 50% off and 85% right in sign). Trends between faces are barely tested. No measured case had a halogen, a precursor or a large ligand, or was on Mo or a compound.", "A random 75 early fragments were searched again, about three times as hard and from another seed. In rev-vdW-DF2 that found a state over 0.1 eV lower (3% of a mean formation energy) in 6 of them, by at most 0.8 eV. The larger ones among them had had about 50 to 65 starts on PET-MAD, where later ones have 112."], "first_starts_that_became_something_else_on_PET-MAD": {"cyclo[C(CHCH2)CHC(O)CHCHCH]* + H*": 16, "cyclo[C(CHCH2)CHCHCHCHCH]* + O*": 5, "cyclo[C(CHCH2)CCHCHCH(O)CH]* + H*": 4, "cyclo[C(CHCH2)CC(O)CHCHCH]* + 2 H*": 3, "others": 13}, "formation_energy_eV": {"reaction": "8 CH4(g) + H2O(g) → cyclo[C(CHCH2)CHCH(O)CHCHCH]* + 13 H2(g)", "rev-vdW-DF2": 5.61, "r²SCAN+rVV10": 6.37, "optB88-vdW": 5.61, "RPBE": 8.97, "range": "3.36 eV, 51% of their mean size (0.76 eV without RPBE)", "signs": "agree"}, "in_rev-vdW-DF2": {"bonded": "C to 2 Mo (×2); C to 1 Mo (×5); O to 2 Mo", "bonds_to_the_slab_Å": {"C1–Mo(s)": [2.3, 2.4], "C4–Mo(s)": [2.36, 2.48], "C6–Mo(s)": [2.54], "C7–Mo(s)": [2.37], "C9–Mo(s)": [2.48], "C11–Mo(s)": [2.24], "O15–Mo(s)": [2.12, 2.18], "C16–Mo(s)": [2.28]}, "own_bonds_Å": {"C1–C4": 1.46, "C4–C6": 1.43, "C6–C7": 1.44, "C7–C9": 1.45, "C9–C11": 1.43, "C11–C13": 1.51, "C13–O15": 1.48, "C6–C16": 1.45, "C13–C16": 1.52}, "bader_charge_e": -2.01, "bader_charges_e": {"C1": -0.35, "C4": -0.25, "C6": -0.05, "C7": -0.21, "C9": -0.16, "C11": -0.23, "C13": 0.44, "O15": -1.06, "C16": -0.24}, "work_function_eV": {"clean": 4.27, "with_it": 3.82}, "d_band_centre_of_the_bonded_atoms_when_clean_eV": -0.13, "largest_move_of_a_slab_atom_Å": 0.18, "wavenumbers_cm-1": "106 146 167 197 243 279 289 312 384 393 439 447 465 477 516 562 587 620 650 686 707 747 781 811 838 876 937 958 968 1069 1091 1099 1131 1172 1223 1246 1258 1318 1330 1353 1370 1401 1423 2689 2814 2865 2911 2935 2968 2993 3043", "poses_and_their_eV_above_it_on_the_structures_mesh": [["C to 2 Mo (×2); C to 1 Mo (×5); O to 2 Mo", 0.0], ["C to 2 Mo (×2); C to 1 Mo (×5); O to 2 Mo", 0.07], ["C to 2 Mo (×2); C to 1 Mo (×5); O to 2 Mo", 0.12], ["C to 1 Mo (×3); C to 2 Mo (×4); O to 2 Mo", 0.24]], "structure_Å": "C1 0.00 0.00 1.64; H2 0.20 0.90 2.23; H3 -1.00 -0.44 1.93; C4 1.01 -1.05 1.71; H5 0.63 -2.08 1.91; C6 2.41 -0.80 1.94; C7 3.30 -1.93 1.93; H8 2.93 -2.88 2.36; C9 4.72 -1.70 2.00; H10 5.34 -2.52 2.37; C11 5.26 -0.37 2.04; H12 6.25 -0.28 2.53; C13 4.37 0.83 2.21; H14 4.54 1.27 3.22; O15 4.68 1.94 1.28; C16 2.89 0.57 1.97; H17 2.24 1.21 2.59; Mo(s) 1.00 -0.03 -0.54; Mo(s) -1.57 0.50 0.05; Mo(s) 1.94 -2.47 0.07; Mo(s) 6.12 -1.01 0.07; Mo(s) 5.25 1.40 -0.69; Mo(s) 2.83 1.90 0.12"}, "run_times": ["a search for a fragment's poses with the learned potential PET-MAD (101 atoms): 671 s on 16 vCPUs (AMD EPYC).", "relaxations with a learned potential, and not DFT (101 atoms): 24 s on one shared H100.", "rev-vdW-DF2 relaxation of a slab, 6 runs (84 to 101 atoms): 71 to 461 s each on 16 vCPUs (AMD EPYC, Intel Xeon).", "rev-vdW-DF2 single point on a slab, with a search for lower electronic states, 3 runs (84 to 101 atoms): 55 to 929 s each on 16 vCPUs (AMD EPYC, Intel Xeon).", "r²SCAN+rVV10 single point on a slab, with a search for lower electronic states, 2 runs (84 to 101 atoms): 183 to 607 s each on 16 vCPUs (AMD EPYC, Intel Xeon).", "optB88-vdW single point on a slab, with a search for lower electronic states, 2 runs (84 to 101 atoms): 81 to 277 s each on 16 vCPUs (Intel Xeon).", "RPBE single point on a slab, with a search for lower electronic states, 2 runs (84 to 101 atoms): 136 to 168 s each on 16 vCPUs (Intel Xeon).", "rev-vdW-DF2 force constants of an adsorbate by finite differences in the DFT code, 3 runs (101 atoms): 1,293 to 1,884 s each on 16 vCPUs (Intel Xeon)."]}